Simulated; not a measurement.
{"formula": "Ga2O3", "space_group": "R-3c", "property": "a dopant's or impurity's charge states, levels and formation energy", "of": {"defect": "interstitial Cr"}, "series": ["Guests between the atoms in Ga2O3 (R-3c)", "Cr between the atoms in different crystals"], "results": {"r²SCAN": {"method": {"name": "r²SCAN supercell at one k-point, searched from several starting structures in PBEsol, corrected for its size, and set against HSE06's band edges, with the energies of the states that are stable or nearly so from a larger supercell of 190 atoms", "program": "VASP 6.6.1 for the supercells and the alignment of the band edges, and our DFT code for the host's permittivities, gap in HSE06 and competing phases, with our own scripts for the search, the relaxations and the size correction", "known_error": "As it's run here, against 10 measured levels of interstitials (all in Si or Ge), this method was 0.08 eV off on average, or 7% of the gap (18% at worst), where guessing mid-gap is 27% off. Any that it didn't find in the gap (2) count as at its edge. That passed our mark. The tests of the method as it's run here weren't blind: the calculation, and our rules for which values count, were refined after results on those cases had been seen, though nothing was fitted to them. Formation energies were checked only for 8 interstitial 3d metals in Si, and were 0.43 eV (16%) from measured ones on average, and mostly too low.", "formation_energies": "They are VASP's, all lowered by 0.21 eV, which is our DFT code's difference from it on single points at a charge of +3, each with its own elements. That is because VASP's PAW files here are lighter. At a charge of +6 the shifted energy still lies about 0.10 eV above our DFT code's."}, "values": {"host_band_gap_in_HSE06_eV": 4.64, "stable_charges": [6, 5, 4, 3, 2, 1], "further_charges_may_be_stable": true, "transition_levels": [{"charges": "+6/+5", "above_valence_band_eV": 0.26, "below_conduction_band_eV": 4.38}, {"charges": "+5/+4", "above_valence_band_eV": 0.39, "below_conduction_band_eV": 4.25}, {"charges": "+4/+3", "above_valence_band_eV": 0.89, "below_conduction_band_eV": 3.75}, {"charges": "+3/+2", "above_valence_band_eV": 3.71, "below_conduction_band_eV": 0.93}, {"charges": "+2/+1", "above_valence_band_eV": null, "below_conduction_band_eV": null}], "formation_energy_with_fermi_level_at_valence_band_top_eV": {"+6": -8.58, "+5": -8.32, "+4": -7.92, "+3": -7.04, "+2": -3.33, "+1": null}, "formation_energy_with_fermi_level_in_mid_gap_eV": -0.08, "growth_for_these_energies": {"favours_the_defect": "most", "chemical_potentials_from_elements_at_0_K_eV": {"Cr": -1.13}, "in_equilibrium_with": ["solid GaO from our own calculations", "solid GaCrO₃ from Alexandria"]}, "unpaired_electrons": {"+6": 0, "+5": 1, "+4": 2, "+3": 3, "+2": 2}}, "bader_charges": {"method": "Bader's partition of r²SCAN's density in our DFT code, on VASP's structures and spins, in units of e. They are usually much smaller than formal charges.", "by_the_cell's_charge": {"+6": {"guest": 2.24, "nearest_neighbours": [{"element": "O", "count": 3, "mean_charge": -0.9, "in_the_perfect_crystal": -1.34}]}, "+5": {"guest": 2.16, "nearest_neighbours": [{"element": "O", "count": 3, "mean_charge": -1.03, "in_the_perfect_crystal": -1.34}]}, "+4": {"guest": 2.04, "nearest_neighbours": [{"element": "O", "count": 6, "mean_charge": -1.25, "in_the_perfect_crystal": -1.34}]}, "+3": {"guest": 1.77, "nearest_neighbours": [{"element": "Ga", "count": 1, "mean_charge": 1.98, "in_the_perfect_crystal": 2.01}, {"element": "O", "count": 6, "mean_charge": -1.31, "in_the_perfect_crystal": -1.34}]}, "+2": {"guest": 1.42, "nearest_neighbours": [{"element": "Ga", "count": 2, "mean_charge": 1.9, "in_the_perfect_crystal": 2.01}, {"element": "O", "count": 6, "mean_charge": -1.32, "in_the_perfect_crystal": -1.34}]}}}, "second_code": {"method": "Our DFT code repeated the stable states in r²SCAN as single points on VASP's structures and spins, with its own PAW files and its own energies of the elements. It then searched each for a lower electronic state, with the spin free and the atoms held. The structures, the band edges, any change in a larger supercell and any hydrogen-like estimate are taken from the first calculation, so those aren't checked.", "levels_above_valence_band": {"(+6/+5)": {"VASP_eV": 0.26, "dft_eV": 0.31, "difference_as_percent_of_the_gap": 1.0}, "(+5/+4)": {"VASP_eV": 0.39, "dft_eV": 0.43, "difference_as_percent_of_the_gap": 0.8}, "(+4/+3)": {"VASP_eV": 0.89, "dft_eV": 0.91, "difference_as_percent_of_the_gap": 0.4}, "(+3/+2)": {"VASP_eV": 3.71, "dft_eV": 3.76, "difference_as_percent_of_the_gap": 1.3}}, "formation_energy_from_the_elements_in_mid_gap": {"dft_eV": -1.22, "difference_as_percent": -20.9}, "search_by_charge": {"+6": "It found no state more than 0.05 eV lower.", "+5": "It found no state more than 0.05 eV lower.", "+4": "It found no state more than 0.05 eV lower.", "+3": "It found no state more than 0.05 eV lower.", "+2": "It found no state more than 0.05 eV lower."}}, "g0w0": {"method": "Our DFT code ran G₀W₀ from r²SCAN, without spin–orbit coupling, on the host's own cell, with a k-mesh of 3×3×3, and on the defect's closed shells, with the supercell's 80 sites and one k-point. A closed shell's quasiparticle gives the level with the atoms held, and our own code corrects that for the cell's size, taking its charge as a point. VASP's energy of the relaxation that follows is added where an electron leaves, and subtracted where one arrives. A level that takes several electrons at once is the mean of its steps. These levels weren't converged in the cell's size or checked against measurements, and a d or f level can depend strongly on the functional from which G₀W₀ starts.", "host's_gap_eV": 5.32, "levels": {"(+6/+5)": {"r²SCAN's_level_as_percent_of_HSE06's_gap": 6, "G₀W₀'s_level_above_its_valence_band_eV": 0.29, "as_percent_of_its_gap": 5, "steps": [{"from_charge": 6, "to_charge": 5, "G₀W₀'s_level_with_the_atoms_held_eV": 0.9, "r²SCAN's_relaxation_energy_eV": 0.74, "change_in_a_larger_supercell_eV": 0.12}]}}}}, "HSE06": {"method": {"name": "HSE06 supercell at one k-point, with the atoms relaxed from where r²SCAN left them after a search in PBEsol, and also from where the other hybrid did, and corrected for its size, with r²SCAN's changes of energy in a larger supercell of 190 atoms", "program": "Our DFT code, after the semilocal runs in VASP 6.6.1, with our own scripts for the search, the relaxations and the size correction", "known_error": "As it's run here, against 9 measured levels of interstitials (all in Si or Ge), this method was 0.13 eV off on average, or 12% of the gap (28% at worst), where guessing mid-gap is 26% off. Any that it didn't find in the gap (2) count as at its edge. That missed our pass mark, since it lacked over a fifth of the levels. It gave no value for 1 more. The tests of the method as it's run here weren't blind: the calculation, and our rules for which values count, were refined after results on those cases had been seen, though nothing was fitted to them."}, "values": {"host_band_gap_eV": 4.64, "stable_charges": null, "transition_levels": [{"charges": "+4/+3", "above_valence_band_eV": 0.5, "below_conduction_band_eV": 4.14}, {"charges": "+3/+2", "above_valence_band_eV": 3.83, "below_conduction_band_eV": 0.8}, {"charges": "+2/+1", "above_valence_band_eV": null, "below_conduction_band_eV": null}, {"charges": "+1/0", "above_valence_band_eV": null, "below_conduction_band_eV": null}], "capture_of_a_carrier": {"charge_before": 2, "captures": "hole", "zero_phonon_line_eV": 3.83, "relaxation_energy_eV": 1.47, "mean_phonon_energy_meV": 65, "huang_rhys_factor": 22.6, "classical_barrier_to_nonradiative_capture_eV": 0.95, "emission_peak_if_radiative_eV": 2.37, "emission_width_at_300_K_eV": 0.79}}}, "DD-RSH-CAM": {"method": {"name": "DD-RSH-CAM supercell at one k-point, with the atoms relaxed from where r²SCAN left them after a search in PBEsol, and also from where the other hybrid did, and corrected for its size, with r²SCAN's changes of energy in a larger supercell of 190 atoms", "program": "Our DFT code, after the semilocal runs in VASP 6.6.1, with our own scripts for the search, the relaxations and the size correction", "known_error": "As it's run here, against 9 measured levels of interstitials (all in Si or Ge), this method was 0.23 eV off on average, or 20% of the gap (54% at worst), and mostly too high, where guessing mid-gap is 26% off. Any that it didn't find in the gap (2) count as at its edge. That missed our pass mark, since it lacked over a fifth of the levels. It gave no value for 1 more. The tests of the method as it's run here weren't blind: the calculation, and our rules for which values count, were refined after results on those cases had been seen, though nothing was fitted to them."}, "values": {"host_band_gap_eV": 5.89, "stable_charges": null, "transition_levels": [{"charges": "+6/+4", "above_valence_band_eV": 0.55, "below_conduction_band_eV": 5.34}, {"charges": "+4/+3", "above_valence_band_eV": 0.69, "below_conduction_band_eV": 5.2}, {"charges": "+3/+2", "above_valence_band_eV": 5.01, "below_conduction_band_eV": 0.88}, {"charges": "+2/+1", "above_valence_band_eV": null, "below_conduction_band_eV": null}, {"charges": "+1/0", "above_valence_band_eV": null, "below_conduction_band_eV": null}], "capture_of_a_carrier": {"charge_before": 2, "captures": "hole", "zero_phonon_line_eV": 5.01, "relaxation_energy_eV": 1.42, "mean_phonon_energy_meV": 67, "huang_rhys_factor": 21.1, "classical_barrier_to_nonradiative_capture_eV": 2.29, "emission_peak_if_radiative_eV": 3.6, "emission_width_at_300_K_eV": 0.78}}}}, "formation_energy_from_the_elements_in_mid_gap": {"about": "The guest comes from its element at 0 K, and any atom that it replaces returns to its own, so no compound limits their chemical potentials. The Fermi level is in the middle of HSE06's gap, and each method has its own lowest charge there. The elements have r²SCAN's structures and magnetic orders in each method, but for weak moments and moves worth under 0.05 eV, and any change that r²SCAN found in a larger supercell is added in each. Unless it's noted otherwise, the r²SCAN and rev-vdW-DF2 values are VASP's, shifted by our DFT code's difference from it on single points in r²SCAN. The HSE06 value comes from the same code and supercells as its levels, with no dispersion forces. The rev-vdW-DF2 value comes from single points in VASP on r²SCAN's structures and spins, at each charge within 0.5 eV of the lowest in r²SCAN. HSE06's and rev-vdW-DF2's formation energies haven't been checked against measurements. The shift of VASP's values is 0.21 eV downwards.", "r²SCAN": {"program": "VASP, shifted towards our DFT code", "charge": 3, "energy_eV": -1.22}, "HSE06": {"no_value": "It isn't settled in this method."}, "rev-vdW-DF2": {"program": "VASP, shifted towards our DFT code", "charge": 3, "energy_eV": -0.52}, "agreement": {"on_the_sign": "they agree", "spread_eV": 0.7, "spread_as_percent_of_the_mean_size": 80}}, "explaining_quantities": {"about": "These are for the first supercell, and the charges that came out stable, except those whose energy is only an estimate. Each functional relaxes from the last one's structure, and stops once it's predicted to gain under 8 meV more (16 in r²SCAN, after its first step), so distances may be a few hundredths of an Å off its own minimum, or still the last one's. One k-point can split bonds that should be equal, by as much as 6% for a soft centre in a narrow gap, and so a splitting of that size doesn't show a real distortion. A guest's move off its site may be false too. Orbitals are Kohn–Sham ones at the supercell's one k-point, which misses the band edges, and count from that functional's own valence-band top with no correction for the cell's charge, so they aren't transition levels. The nearest atoms needn't all be bonded.", "host_band_edges_on_r²SCAN's_structure_with_the_mean_potentials_aligned": {"r²SCAN": {"valence_band_top_eV": 0.0, "conduction_band_bottom_eV": 3.54}, "HSE06": {"valence_band_top_eV": -0.8, "conduction_band_bottom_eV": 3.83}}, "host_static_permittivity_in_r²SCAN_principal_values": [12.3, 12.3, 18.1], "r²SCAN": {"moments_and_shares": "within VASP's atomic spheres", "by_charge": {"+6": {"nearest_atoms_Å": {"O": [1.66, 1.66, 1.67, 2.09]}, "largest_move_of_a_host_atom_Å": 1.82, "the_cell's_moment_μB": 0, "highest_filled_orbital": {"eV": -0.21, "percent_on_the_guest": 0}, "lowest_empty_orbital": {"eV": 1.02, "percent_on_the_guest": 67}}, "+5": {"nearest_atoms_Å": {"O": [1.7, 1.72, 1.73, 2.09, 2.12, 2.12]}, "largest_move_of_a_host_atom_Å": 1.84, "the_cell's_moment_μB": 1, "moment_on_the_guest_μB": 1.07, "highest_filled_orbital": {"eV": 0.55, "percent_on_the_guest": 57}, "lowest_empty_orbital": {"eV": 1.09, "percent_on_the_guest": 65}}, "+4": {"nearest_atoms_Å": {"O": [1.79, 1.82, 1.88, 1.99, 2.02, 2.02]}, "largest_move_of_a_host_atom_Å": 1.93, "the_cell's_moment_μB": 2, "moment_on_the_guest_μB": 1.86, "highest_filled_orbital": {"eV": 0.34, "percent_on_the_guest": 58}, "lowest_empty_orbital": {"eV": 1.09, "percent_on_the_guest": 71}}, "+3": {"nearest_atoms_Å": {"O": [1.96, 1.96, 1.96, 1.96, 1.96, 1.96], "Ga": [2.39, 2.39]}, "largest_move_of_a_host_atom_Å": 0.45, "the_cell's_moment_μB": 3, "moment_on_the_guest_μB": 2.57, "highest_filled_orbital": {"eV": 0.78, "percent_on_the_guest": 71}, "lowest_empty_orbital": {"eV": 4.03, "percent_on_the_guest": 61}}, "+2": {"nearest_atoms_Å": {"O": [2.02, 2.02, 2.02, 2.02, 2.02, 2.02], "Ga": [2.3, 2.3]}, "largest_move_of_a_host_atom_Å": 0.36, "the_cell's_moment_μB": 2, "moment_on_the_guest_μB": 1.84, "highest_filled_orbital": {"eV": 3.22, "percent_on_the_guest": 61}, "lowest_empty_orbital": {"eV": 4.64, "percent_on_the_guest": 2}}}}, "HSE06": {"moments_and_shares": "Hirshfeld's and Voronoi's, in our DFT code", "by_charge": {"+4": {"is_settled": false, "nearest_atoms_Å": {"O": [1.77, 1.81, 1.87, 1.98, 2.02, 2.02]}, "largest_move_of_a_host_atom_Å": 1.94, "the_cell's_moment_μB": 2, "moment_on_the_guest_μB": 1.86, "highest_filled_orbital": {"eV": -0.08, "percent_on_the_guest": 24}, "lowest_empty_orbital": {"eV": 2.6, "percent_on_the_guest": 68}}, "+3": {"is_settled": false, "nearest_atoms_Å": {"O": [1.95, 1.95, 1.95, 1.95, 1.95, 1.95], "Ga": [2.41, 2.41]}, "largest_move_of_a_host_atom_Å": 0.46, "the_cell's_moment_μB": 3, "moment_on_the_guest_μB": 2.64, "highest_filled_orbital": {"eV": 0.4, "percent_on_the_guest": 52}, "lowest_empty_orbital": {"eV": 5.53, "percent_on_the_guest": 22}}, "+2": {"is_settled": false, "nearest_atoms_Å": {"O": [2.02, 2.02, 2.02, 2.02, 2.02, 2.02], "Ga": [2.29, 2.3]}, "largest_move_of_a_host_atom_Å": 0.35, "the_cell's_moment_μB": 2, "moment_on_the_guest_μB": 1.85, "highest_filled_orbital": {"eV": 3.08, "percent_on_the_guest": 62}, "lowest_empty_orbital": {"eV": 5.74, "percent_on_the_guest": 1}}}}, "DD-RSH-CAM": {"moments_and_shares": "Hirshfeld's and Voronoi's, in our DFT code", "by_charge": {"+6": {"is_settled": false, "nearest_atoms_Å": {"O": [1.86, 1.86, 1.86, 2.0, 2.01, 2.01]}, "largest_move_of_a_host_atom_Å": 1.88, "the_cell's_moment_μB": 0, "moment_on_the_guest_μB": 2.58, "highest_filled_orbital": {"eV": -0.19, "percent_on_the_guest": 0}, "lowest_empty_orbital": {"eV": 3.82, "percent_on_the_guest": 6}}, "+4": {"is_settled": false, "nearest_atoms_Å": {"O": [1.76, 1.81, 1.86, 1.97, 2.01, 2.01]}, "largest_move_of_a_host_atom_Å": 1.94, "the_cell's_moment_μB": 2, "moment_on_the_guest_μB": 1.93, "highest_filled_orbital": {"eV": -0.2, "percent_on_the_guest": 0}, "lowest_empty_orbital": {"eV": 4.19, "percent_on_the_guest": 70}}, "+3": {"is_settled": false, "nearest_atoms_Å": {"O": [1.95, 1.95, 1.95, 1.95, 1.95, 1.95], "Ga": [2.41, 2.41]}, "largest_move_of_a_host_atom_Å": 0.46, "the_cell's_moment_μB": 3, "moment_on_the_guest_μB": 2.7, "highest_filled_orbital": {"eV": -0.14, "percent_on_the_guest": 8}, "lowest_empty_orbital": {"eV": 6.95, "percent_on_the_guest": 4}}, "+2": {"is_settled": false, "nearest_atoms_Å": {"O": [2.02, 2.02, 2.02, 2.02, 2.02, 2.02], "Ga": [2.31, 2.31]}, "largest_move_of_a_host_atom_Å": 0.36, "the_cell's_moment_μB": 2, "moment_on_the_guest_μB": 1.89, "highest_filled_orbital": {"eV": 3.38, "percent_on_the_guest": 65}, "lowest_empty_orbital": {"eV": 7.07, "percent_on_the_guest": 1}}}}}, "structure": {"host": {"relaxed_in": "r²SCAN", "relaxed_by": "our DFT code", "cell": {"a": 4.986, "c": 13.444}, "sites": [["Ga", "12c", 0, 0, 0.1446], ["O", "18e", 0.3036, 0, 0.25]], "starting_structure": "a measured one from the Crystallography Open Database"}, "defect_in_r²SCAN": {"supercell_vectors_Å": [[-4.986, -8.635, 0.0], [-9.971, 0.0, 0.0], [-4.986, -2.878, -8.962]], "the_16_nearest_atoms_from_the_guest_by_charge_Å": {"+6": [["O", -1.51, 0.04, 0.69], ["O", 0.8, 1.29, 0.69], ["O", 0.72, -1.34, 0.69], ["O", -0.8, 1.32, -1.41], ["O", -0.75, -1.36, -1.41], ["O", 1.55, 0.03, -1.42], ["Ga", 0.0, 0.0, -2.57], ["Ga", -2.55, 1.52, -0.24], ["Ga", 2.59, 1.44, -0.24], ["Ga", -0.04, -2.97, -0.24], ["Ga", -0.05, 2.92, 1.59], ["Ga", -2.5, -1.51, 1.59], ["Ga", 2.55, -1.42, 1.59], ["O", -0.78, 1.59, 2.94], ["O", 1.76, -0.13, 2.94], ["O", -0.99, -1.48, 2.94]], "+5": [["O", -1.54, 0.04, 0.74], ["O", 0.82, 1.29, 0.78], ["O", 0.76, -1.39, 0.7], ["O", -0.8, 1.32, -1.4], ["O", 1.58, 0.02, -1.42], ["O", -0.74, -1.4, -1.42], ["Ga", 0.01, -0.02, -2.54], ["Ga", -2.53, 1.48, -0.17], ["Ga", 2.56, 1.43, -0.17], ["Ga", -0.02, -2.95, -0.16], ["Ga", -0.02, 2.87, 1.6], ["Ga", 2.52, -1.43, 1.59], ["Ga", -2.47, -1.49, 1.61], ["O", -0.77, 1.58, 2.99], ["O", -0.99, -1.49, 2.99], ["O", 1.78, -0.15, 2.99]], "+4": [["O", -1.51, -0.02, -0.96], ["O", 0.84, -1.26, -1.02], ["O", 0.74, 1.36, -1.07], ["O", -0.72, 1.37, 1.24], ["O", 1.59, 0.0, 1.24], ["O", -0.79, -1.36, 1.27], ["Ga", 0.03, 0.0, 2.43], ["Ga", 0.08, 0.05, -2.65], ["Ga", -2.5, -1.46, -0.05], ["Ga", 0.03, 2.91, -0.1], ["Ga", 2.56, -1.43, -0.07], ["Ga", 0.02, -2.89, -1.77], ["Ga", -2.49, 1.5, -1.8], ["Ga", 2.56, 1.47, -1.78], ["O", -3.18, -0.14, 1.36], ["O", 1.77, -2.68, 1.35]], "+3": [["O", -0.77, 1.42, -1.11], ["O", 0.77, -1.42, 1.11], ["O", -0.84, -1.37, -1.11], ["O", 0.85, 1.37, 1.11], ["O", 1.61, -0.05, -1.12], ["O", -1.61, 0.05, 1.11], ["Ga", 0.0, 0.0, 2.39], ["Ga", 0.0, 0.0, -2.39], ["Ga", 2.56, 1.48, -0.32], ["Ga", -2.56, -1.48, 0.32], ["Ga", 2.56, -1.47, 0.32], ["Ga", -2.56, 1.47, -0.32], ["Ga", 0.0, -2.96, -0.32], ["Ga", 0.0, 2.96, 0.32], ["O", -1.48, -2.86, 1.1], ["O", 1.48, 2.86, -1.1]], "+2": [["O", -0.93, -1.43, -1.08], ["O", 0.93, 1.44, 1.07], ["O", 0.78, -1.53, 1.07], ["O", -1.71, 0.09, 1.07], ["O", -0.78, 1.52, -1.08], ["O", 1.7, -0.09, -1.08], ["Ga", 0.0, 0.0, 2.3], ["Ga", -0.01, 0.0, -2.3], ["Ga", 2.55, 1.49, -0.31], ["Ga", 2.56, -1.46, 0.3], ["Ga", -2.55, -1.49, 0.3], ["Ga", -0.02, 2.95, 0.3], ["Ga", 0.02, -2.95, -0.31], ["Ga", -2.57, 1.46, -0.32], ["O", 3.24, 0.14, 1.12], ["O", -1.5, -2.88, 1.12]]}}}, "notes": {"on all the methods": ["Charges from +6 to 0 were calculated, in a supercell of 80 atoms whose images lie 10.0 Å apart. There, at one mean-value k-point, away from Γ, VASP relaxed 110 defect structures with PBEsol, and then, with r²SCAN, the best at each charge that the defect held. A relaxation stops, often at its first step in the second functional, once it is predicted to gain under 4 meV more in the first or 8 meV in the second (16 after its first step), and that gain is counted. One that runs out of steps may have up to 50 meV left. The size correction (after Kumagai and Oba) uses a static permittivity of 12.3 to 18.1 by axis. Of the structures in PBEsol, 60 began from random places, at charges of +6, +5, +4, +3 and +2. Where PBEsol left other forms near the best there, the lowest few were relaxed in r²SCAN too. Last, six in PBEsol began from the best structure of a nearby charge. That stage, with its finds carried to nearby charges, lowered the first supercell's own state by 0.18 eV at +4. Since the first supercell's size can decide between close structures, two more of them, at charges of +5 and +3, were relaxed in r²SCAN in a larger one too. Of those, one gave no usable energy. No clearly lower state came of that.", "Only its likeliest places and some random ones were calculated, so a lower one may have been missed.", "A guest that takes a host atom's site, and leaves that atom between the others, can count as this defect too, but the search often misses such forms. The values aren't compared with those of the two as separate defects, which may cost less.", "Only the nearest neighbours are listed, so longer bonds may be left out.", "Every value leaves out spin–orbit coupling, which in r²SCAN hardly changes the host's gap.", "The host was relaxed with its symmetry kept. On a coarser k-mesh that both codes took, VASP's gap with the supercell's PAW files differs from our DFT code's in HSE06 by −0.019 eV (−0.4%), and in DD-RSH-CAM by −0.041 eV (−0.7%). The conduction-band bottom is set by our DFT code's gap, so depths below it from VASP's cells would change by as much against VASP's own.", "DD-RSH-CAM's share of exact exchange comes from the electronic permittivity in r²SCAN, and wasn't made self-consistent. Fitted to the screening in the random-phase approximation on r²SCAN's bands, its inverse range is 1.53 Å⁻¹.", "The search can still miss a lower structure. In 91 settled defects of a random sample, twelve further random starting structures at each charge that they held lowered the least energy at some Fermi level by over 0.1 eV in 11, in r²SCAN's first supercell. The median of those falls was 0.4 eV (17% of the gap), and the largest 1.9 eV. Counting unstable charges too, 27 of 424 states fell by over 0.1 eV. This record's values include no such further random structures.", "At a charge of +4, the stage with random starts replaced the search's earlier state, for a gain of under 0.5 eV. That earlier state didn't go on to any larger supercell or hybrid, where it could be the lower. ", "To scale any error here, 0.1 eV is 2.2% of this crystal's gap in HSE06. The tests and other runs of ours that the methods' notes cite mostly used earlier builds of the programs."], "on r²SCAN": ["Aligned by the mean electrostatic potential, HSE06's valence-band top lies 0.80 eV below r²SCAN's, and its conduction-band bottom 0.29 eV above r²SCAN's, whose gap is 3.54 eV with the supercell's settings. Unless it is said below, a deep level stays put while those edges move, so its depth changes by that edge's shift.", "With r²SCAN, VASP also relaxed the states that are stable or nearly so in a larger supercell, of 190 atoms whose images lie 13.3 Å apart, and corrected them likewise. That changed their energies by −0.19 eV at +6, −0.07 eV at +5, +0.04 eV at +4, +0.03 eV at +3 and −0.03 eV at +2. The results include those changes, while the structures and the relaxation that follows a capture are the first cell's. Any other charge takes the change of the nearest one that was repeated. Counting from the valence-band top, the first cell alone gave (+6/+5) at 0.14 eV; (+5/+4) at 0.29 eV; (+4/+3) at 0.89 eV; (+3/+2) at 3.76 eV; (+2/+1) not settled; (+1/0) not settled. A still larger cell might move (+6/+5) and (+5/+4) by up to as much again, either way.", "The level (+2/+1) isn't given: a further electron may well be held like the one before it, but this method can't show how deeply. It isn't known whether the defect can turn negative.", "At a charge of +4, with two unpaired electrons and 90% of the atoms' spin on one Cr, it has 6 O at 1.79 to 2.02 Å, and one Ga atom has moved 1.9 Å away from it. At a charge of +3, with three unpaired electrons and 94% of the atoms' spin on one Cr, it has 6 O at 1.96 Å and 1 Ga at 2.39 Å. At a charge of +5, with one unpaired electron and 82% of the atoms' spin on one Cr, it has 3 O at 1.70 to 1.73 Å, and one Ga atom has moved 1.8 Å away from it. At a charge of +2, with two unpaired electrons and 95% of the atoms' spin on one Cr, it has 6 O at 2.02 Å and 2 Ga at 2.30 Å. At a charge of +6, it has 3 O at 1.66 Å, and 2 Ga atoms have moved 1.4 to 1.8 Å away from it.", "From its element at 0 K, whatever else that would form, it costs 1.13 eV less.", "At a charge of +2 the defect can capture a hole from the valence-band top, which frees 3.70 eV. Of that relaxation, 0.40 eV is the correction for the cell's size, mostly for the ions' polarisation beyond it. The motion and its forces are only those within the cell. By the forces that set off that motion, the phonons' mean energy is 63 meV, and so the Huang–Rhys factor is 18. That makes the band 0.63 eV wide at half its height in the cold, and 0.68 eV at 300 K. The two states' parabolas cross 1.5 eV up, which is the classical barrier to capture without light. Any error in HSE06's gap passes into these energies. Stiff modes rule the phonons' mean energy, so the Huang–Rhys factor is a lower bound. This isn't the light of a transition within Cr's own d or f shells, which wasn't calculated. The hole is taken from its band's edge, though by this method it first traps itself in this crystal, by 0.56 eV, which would lower the zero-phonon line by as much. In our tests of an earlier version of this method in GaN, emission peaks were 0.15 to 0.9 eV too low, or 4 to 26% of its gap.", "Where Cr has a partly filled d or f shell, its levels are less sure, since r²SCAN misplaces such a shell. That near the valence-band top, and at so high a charge, (+6/+5) may not lie in the gap at all, given the error of the correction for the cell's size. At a charge of +6 the correction for the cell's size is 6.1 eV. It takes the charge as a point, and hasn't been tested here at so high a charge, so what rests on that state is less sure than usual.", "These further numbers aren't settled. A state at a charge of +1 isn't counted, since some of the charge is in a band. If it is counted, then by r²SCAN's own states, at +6, +5, +4, +3, +2, +1 and 0, (+1/0) lies 0.74 eV inside the conduction band, and (+2/+1) lies 1.45 eV inside the conduction band. A carrier in a wide orbital is counted from its band edge there, and moves with it from r²SCAN to HSE06. The energy of so spread an electron depends on the cell. At its one k-point, the perfect crystal's lowest empty level lies 1.15 eV above the conduction-band bottom.", "Whether a charge more negative than +1 is stable isn't known, since that turns on an energy that this method can't give.", "These numbers aren't settled, and are only for information. With the Fermi level at the valence-band top, the formation energy came out at 1.23 eV or less at a charge of +1 and 5.85 eV or less at 0. A bound isn't a run's energy, but that of the next charge with a weakly bound carrier added.", "O₂ is taken as no richer than at 1000 K and 1 bar, and all else is at 0 K. With the Fermi level less than 2.35 eV above the valence-band top its energy is below zero, so it would form until it had pushed the Fermi level back.", "The size correction reaches 6.1 eV in the first supercell, so the energy at a charge of +6, +5, +4 and +3 is less sure. The level (+6/+5) lies inside r²SCAN's own valence band, and would leave the gap if it moved with that edge to HSE06's. The level (+5/+4) lies inside r²SCAN's own valence band, and would leave the gap if it moved with that edge to HSE06's. By this method, the last hole at a charge of +6 and +5 is bound hardly more deeply, if at all, than one that traps itself in the perfect crystal, which gains 0.56 eV with its self-interaction avoided. So it may belong or pass to the host, and those charges may not be stable. The charge +5 is stable by only 0.07 eV, which is within this method's error, so it may not be stable at all. HSE06 often makes so wide a gap too narrow, by a few tenths of an eV or, in the widest, by over 2 eV, so levels may lie further from one edge or both than is given, and one just inside the true gap may be missed. The edges' error also passes into the formation energies of charged states, and of those with a shallow or localised carrier.", "The chemical potentials rest on energies at 0 K in r²SCAN, by our DFT code, of the elements, the host and any competing phases, each relaxed within its symmetry and searched for lower magnetic states in small cells. Those phases were picked from lists of known and predicted crystals by earlier calculations and learned potentials' estimates, so one may have been missed. Unmeasured cells that seem to be only the host with a little of the guest weren't counted.", "The potentials depend on a compound of which our lists have no measured structure. If it isn't really so stable, the defect would usually cost less.", "By these energies, which may misrank them, this crystal lies at least 17 meV per atom above another form of its formula. Competing phases that are at least four fifths that formula were raised by as much for that part of their atoms, or that difference would count many times over.", "At a charge of +4 it has in effect taken one Ga's site in the first supercell, so the atom without a site is the host's."], "on HSE06": ["Our DFT code then relaxed the perfect cell and nine of the defect's structures in HSE06, on the same lattice. The perfect cell's atoms hardly moved. The valence-band top and the gap of 4.64 eV are HSE06's by our DFT code for the crystal's own cell, whose atoms were relaxed likewise, but on a k-mesh and with its symmetry kept. That hardly changed the gap.", "At each structure's end our DFT code searched for a lower electronic state, with the net spin free. The atoms were held in that search, so it can miss a state that is lower only once they have moved. At a charge of 0 it found a state 0.56 eV lower, with a net moment of 4.0 μB, which isn't counted, since a carrier is in a band or a wide orbital there, which gains too much by exchange with itself in so small a cell.", "At a charge of +6 the defect was also relaxed from the structure and spin that it has in DD-RSH-CAM, which gave no clearly lower state that it holds tightly.", "With r²SCAN, VASP also relaxed the states that are stable or nearly so in a larger supercell, of 190 atoms whose images lie 13.3 Å apart, and corrected them likewise. That changed their energies by −0.19 eV at +6, −0.07 eV at +5, +0.04 eV at +4, +0.03 eV at +3 and −0.03 eV at +2. HSE06 wasn't run in that cell, and its energies at those charges are given the same changes. A still larger cell might move a level by up to as much again, either way. Any other charge takes the change of the nearest one that was repeated.", "As the Fermi level rises through the gap, the defect's charge seems to go from +4 to +3, then +2, then +1, then 0. (+4/+3) lies 0.50 eV above the valence-band top and 4.14 eV below the conduction-band bottom. (+3/+2) lies 3.83 eV above the valence-band top and 0.80 eV below the conduction-band bottom. (+2/+1) isn't settled: at a charge of +1, a further electron may well be held like the one before it, but this method can't show by how much. (+1/0) isn't settled: at a charge of +1, a further electron may well be held like the one before it, but this method can't show by how much. It isn't known whether the defect can turn negative.", "Counting from the valence-band top, the study from r²SCAN's energies, in the same gap, has (+6/+5) at 0.26 eV; (+5/+4) at 0.39 eV; (+4/+3) at 0.89 eV; (+3/+2) at 3.70 eV; (+2/+1) not settled; (+1/0) not settled. Not all of that study's levels are settled.", "At a charge of +4, with two unpaired electrons and 89% of the atoms' spin on one Cr, it has 6 O at 1.77 to 2.02 Å, and one Ga atom has moved 1.9 Å away from it. At a charge of +3, with three unpaired electrons and 88% of the atoms' spin on one Cr, it has 6 O at 1.95 Å. At a charge of +2, with two unpaired electrons and 92% of the atoms' spin on one Cr, it has 6 O at 2.02 Å and 2 Ga at 2.30 Å.", "At a charge of +6 it can rearrange, but the best such structure that was found misses being stable by 0.48 eV where it comes nearest: it has 3 O at 1.63 Å, and 2 Ga atoms have moved 1.4 to 1.8 Å away from it.", "In HSE06 some of the charge is in a band at a charge of +1, so that state is left out.", "The defect's own relaxation in HSE06 gained 0.09 eV at +6, 0.06 eV at +5, 0.02 eV at +4, 0.02 eV at +3, 0.02 eV at +2 and 0.39 eV at 0.", "At a charge of +2 the defect can capture a hole from the valence-band top, which frees 3.83 eV. The atoms then move, by 2.2 amu^½ Å in mass-weighted distance, and give 1.47 eV to phonons, so the emission peaks at 2.37 eV. Of that relaxation, 0.55 eV is the correction for the cell's size, mostly for the ions' polarisation beyond it. The motion and its forces are only those within the cell. By the forces that set off that motion, the phonons' mean energy is 65 meV, and so the Huang–Rhys factor is 23. That makes the band 0.73 eV wide at half its height in the cold, and 0.79 eV at 300 K. The two states' parabolas cross 0.95 eV up, which is the classical barrier to capture without light. Any error in HSE06's gap passes into these energies. Stiff modes rule the phonons' mean energy, so the Huang–Rhys factor is a lower bound. This isn't the light of a transition within Cr's own d or f shells, which wasn't calculated. This hybrid's light, as it's calculated here, wasn't checked against measurement.", "Where Cr has a partly filled d or f shell, its levels are less sure, since its starting structures and spins come from semilocal functionals, and a hybrid too can misplace such a shell.", "These further numbers aren't settled. States at a charge of +1 and 0 aren't counted, since some of the charge is in a band. If they are counted, then by HSE06's own states, at +6, +5, +4, +3, +2, +1 and 0, (+2/+1) lies 0.63 eV inside the conduction band, and (+1/0) lies 0.87 eV inside the conduction band. The energy of so spread an electron depends on the cell. At its one k-point, the perfect crystal's lowest empty level lies 1.18 eV above the conduction-band bottom, and the electron gains up to 0.17 eV by exchange with itself.", "HSE06 often makes so wide a gap too narrow, by a few tenths of an eV or, in the widest, by over 2 eV, so levels may lie further from one edge or both than is given, and one just inside the true gap may be missed.", "At a charge of +4 it has in effect taken one Ga's site in the first supercell, so the atom without a site is the host's."], "on DD-RSH-CAM": ["Our DFT code then relaxed the perfect cell and nine of the defect's structures in DD-RSH-CAM, on the same lattice. The perfect cell's atoms moved by up to 0.01 Å, which gained 0.00 eV, and the defect's structures were given the same moves beforehand. The valence-band top and the gap of 5.89 eV are DD-RSH-CAM's by our DFT code for the crystal's own cell, whose atoms were relaxed likewise, but on a k-mesh and with its symmetry kept. That hardly changed the gap. DD-RSH-CAM's share of exact exchange falls from 100% at short range to 25% at long range, which is the inverse of the crystal's electronic permittivity, and is half way between at 0.3 Å.", "At each structure's end our DFT code searched for a lower electronic state, with the net spin free. The atoms were held in that search, so it can miss a state that is lower only once they have moved. At a charge of +6 the state that counts is that search's, with opposed moments and no net spin, and lies 1.47 eV below the state with no net spin from which the search began, which is part of its gain on relaxing. At a charge of 0 the state that counts is that search's, with four unpaired electrons, and lies 1.63 eV below the state with no net spin from which the search began, which is part of its gain on relaxing.", "At a charge of +6 the defect was also relaxed from the structure and spin that it has in HSE06, which gave the state that counts, whose gain on relaxing is from there.", "With r²SCAN, VASP also relaxed the states that are stable or nearly so in a larger supercell, of 190 atoms whose images lie 13.3 Å apart, and corrected them likewise. That changed their energies by −0.19 eV at +6, −0.07 eV at +5, +0.04 eV at +4, +0.03 eV at +3 and −0.03 eV at +2. DD-RSH-CAM wasn't run in that cell, and its energies at those charges are given the same changes. A still larger cell might move a level by up to as much again, either way. Any other charge takes the change of the nearest one that was repeated.", "As the Fermi level rises through the gap, the defect's charge seems to go from +6 to +4, then +3, then +2, then +1, then 0. (+6/+4) lies 0.55 eV above the valence-band top and 5.34 eV below the conduction-band bottom. It takes more than one electron at once, but there the charge +5 lies 0.06 eV higher, so near that a negative U isn't shown. (+4/+3) lies 0.69 eV above the valence-band top and 5.20 eV below the conduction-band bottom. (+3/+2) lies 5.01 eV above the valence-band top and 0.88 eV below the conduction-band bottom. (+2/+1) isn't settled: at a charge of +1, a further electron may well be held like the one before it, but this method can't show by how much. (+1/0) isn't settled: at a charge of +1, a further electron may well be held like the one before it, but this method can't show by how much. It isn't known whether the defect can turn negative.", "Counting from the valence-band top, the study from r²SCAN's energies, in HSE06's gap of 4.6 eV, has (+6/+5) at 0.26 eV; (+5/+4) at 0.39 eV; (+4/+3) at 0.89 eV; (+3/+2) at 3.70 eV; (+2/+1) not settled; (+1/0) not settled. That puts (+6/+5) 4.38 eV, (+5/+4) 4.25 eV, (+4/+3) 3.75 eV and (+3/+2) 0.93 eV below HSE06's conduction-band bottom. Not all of that study's levels are settled.", "At a charge of +4, with two unpaired electrons and 90% of the atoms' spin on one Cr, it has 6 O at 1.76 to 2.01 Å, and one Ga atom has moved 1.9 Å away from it. At a charge of +3, with three unpaired electrons and 90% of the atoms' spin on one Cr, it has 6 O at 1.95 Å. At a charge of +6, it has 6 O at 1.86 to 2.01 Å, and 2 Ga atoms have moved 1.5 to 1.9 Å away from it. At a charge of +2, with two unpaired electrons and 94% of the atoms' spin on one Cr, it has 6 O at 2.02 Å and 2 Ga at 2.31 Å.", "In DD-RSH-CAM some of the charge is in a band at a charge of +1, so that state is left out.", "The defect's own relaxation in DD-RSH-CAM gained 1.54 eV at +6, 0.45 eV at +5, 0.08 eV at +4, 0.04 eV at +3, 0.04 eV at +2 and 2.31 eV at 0.", "At a charge of +2 the defect can capture a hole from the valence-band top, which frees 5.01 eV. The atoms then move, by 2.1 amu^½ Å in mass-weighted distance, and give 1.42 eV to phonons, so the emission peaks at 3.60 eV. Of that relaxation, 0.48 eV is the correction for the cell's size, mostly for the ions' polarisation beyond it. The motion and its forces are only those within the cell. By the forces that set off that motion, the phonons' mean energy is 67 meV, and so the Huang–Rhys factor is 21. That makes the band 0.73 eV wide at half its height in the cold, and 0.78 eV at 300 K. The two states' parabolas cross 2.3 eV up, which is the classical barrier to capture without light. Any error in DD-RSH-CAM's gap passes into these energies. Stiff modes rule the phonons' mean energy, so the Huang–Rhys factor is a lower bound. This isn't the light of a transition within Cr's own d or f shells, which wasn't calculated. This hybrid's light, as it's calculated here, wasn't checked against measurement.", "Where Cr has a partly filled d or f shell, its levels are less sure, since its starting structures and spins come from semilocal functionals, and a hybrid too can misplace such a shell. At a charge of +6 the correction for the cell's size is 4.6 eV. It takes the charge as a point, and hasn't been tested here at so high a charge, so what rests on that state is less sure than usual.", "These further numbers aren't settled. A state at a charge of +1 isn't counted, since some of the charge is in a band. If it is counted, then by DD-RSH-CAM's own states, at +6, +5, +4, +3, +2, +1 and 0, (+1/0) lies 0.20 eV inside the conduction band, and (+2/+1) lies 0.38 eV inside the conduction band. The energy of so spread an electron depends on the cell. At its one k-point, the perfect crystal's lowest empty level lies 1.25 eV above the conduction-band bottom, and the electron gains up to 0.48 eV by exchange with itself.", "In the study in r²SCAN, the last hole at a charge of +6 is bound hardly more deeply, if at all, than one that traps itself in the perfect crystal, which gains 0.56 eV with its self-interaction avoided. So it may belong or pass to the host, and that charge may not be stable. In our tests on oxides of Zn, Cd or main-group metals, DD-RSH-CAM's gap was usually wider than the measured one, in nine of them by 0.7 eV on average. So this gap may be too wide, and levels may lie nearer one edge or both than is given.", "The search can miss holes that are trapped on separate anions, and the hybrid was given a further start for them only where its notes say so, on one choice of atoms. So a state with several holes may lie lower than any here, by some tenths of an eV or more, which would move or add levels on the valence band's side.", "At a charge of +6 and +4 it has in effect taken one Ga's site in the first supercell, so the atom without a site is the host's."]}, "run_times": ["HSE06 single point, with a search for lower states, in our DFT code, 2 runs (80 to 81 atoms): 212 to 787 s each on 8 vCPUs (AMD EPYC, Intel Xeon).", "HSE06 relaxation, with a search for lower states, in our DFT code, 10 runs (80 to 81 atoms): 111 to 4,987 s each on 8 vCPUs (AMD EPYC, Intel Xeon).", "HSE06 band edges of the host in our DFT code (10 atoms): 11 s on 16 vCPUs (AMD EPYC).", "HSE06 relaxation of the host's own cell in our DFT code (10 atoms): 19 s on 8 vCPUs (AMD EPYC).", "DD-RSH-CAM single point, with a search for lower states, in our DFT code, 2 runs (80 to 81 atoms): 341 to 677 s each on 8 vCPUs (AMD EPYC).", "DD-RSH-CAM relaxation, with a search for lower states, in our DFT code, 10 runs (80 to 81 atoms): 235 to 11,342 s each on 8 vCPUs (AMD EPYC, Intel Xeon).", "DD-RSH-CAM band edges of the host in our DFT code (10 atoms): 16 s on 16 vCPUs (AMD EPYC).", "DD-RSH-CAM relaxation of the host's own cell in our DFT code (10 atoms): 51 s on 8 vCPUs (AMD EPYC).", "DD-RSH-CAM band edges of the host in our DFT code (10 atoms): 34 s on 8 vCPUs (AMD EPYC).", "HSE06 single point of a reference in our DFT code (2 atoms): 29 s on 8 vCPUs (AMD EPYC).", "r²SCAN single point, with a search for lower states, in our DFT code, 6 runs (80 to 81 atoms): 33 to 296 s each on 8 vCPUs (AMD EPYC, Intel Xeon).", "r²SCAN single point of a reference in our DFT code (2 atoms): 8 s on 8 vCPUs (AMD EPYC).", "G₀W₀ of the host in our DFT code (10 atoms): 5 s on 16 vCPUs (AMD EPYC).", "G₀W₀ of a doped supercell in our DFT code (81 atoms): 106 s on 16 vCPUs (Intel Xeon)."]}